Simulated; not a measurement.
{"formula": "Na3Sr2TaS6", "space_group": "C2/m", "property": "band gap", "method": {"name": "HSE06, without phonons or spin–orbit coupling, but for the values that name the coupling", "program": "dft", "known_error": "In our tests on 150 semiconductors to which it gave 1 to 4 eV, HSE06 missed the measured gap by 0.3 eV on average, and was up to about 1 eV too narrow in ionic ones."}, "notes": ["HSE06's band edges were sought on its k-mesh, at points where the ground state's bands lie at or near their edges, and where its own levels pointed to a narrower gap. So a place that symmetry doesn't fix is usually taken from those bands, and is only rough.", "The change that spin–orbit coupling makes to the gap is from HSE06 made self-consistent with it.", "In our tests on 16 gaps under 4 eV, HSE06 with the coupling was 0.2 eV narrower than measured on average, and it can be 1 eV narrower in an ionic crystal.", "Coordinates of k are in the reciprocal axes of the conventional cell."], "structure": {"cell": {"a": 7.056, "b": 12.246, "c": 6.946, "beta": 110.09}, "sites": [["Na", "2a", 0, 0, 0], ["Na", "4g", 0, 0.3381, 0], ["Sr", "4h", 0, 0.1674, 0.5], ["Ta", "2d", 0, 0.5, 0.5], ["S", "4i", 0.2879, 0, 0.719], ["S", "8j", 0.219, 0.3568, 0.7282]], "relaxed_in": "r²SCAN", "starting_structure": "a calculated one from the Alexandria database"}, "values": {"band_gap_eV": 2.53, "gap_type": "indirect", "valence_top_at": "near k = (0, 0.5, 0)", "conduction_bottom_at": "zone-boundary point k = (0.5, 0.5, −0.5)", "least_direct_gap_eV": 2.65, "least_direct_gap_at": "zone-boundary point k = (0.5, 0.5, −0.5)", "band_gap_with_spin_orbit_eV": 2.46, "least_direct_gap_with_spin_orbit_eV": 2.61}, "ground_state": {"method": "r²SCAN", "program": "dft", "energy_above_hull_meV_per_atom": 47, "band_gap_eV": 1.95, "band_gap_with_spin_orbit_eV": 1.89, "magnetic_order": "none"}, "run_times": {"this_property": ["HSE06 single point with band energies, 2 runs (12 atoms): 12 s (18 k-points, bands at 2 k-points) and 25 s (36 k-points, bands at 5 k-points) on 16 vCPUs (Intel Xeon).", "HSE06+SOC single point with band energies (12 atoms, 18 k-points, bands at 2 k-points): 64 s on 16 vCPUs (AMD EPYC).", "Together these used 27 vCPU-minutes."]}}